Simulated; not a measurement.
{"step": "CCHCHC(CH)CHC* → CCHCHC(C)CHC* + H*", "face": "Ru(0001)", "about": "Part of a network of reactions for the thermal atomic layer deposition of Ru on itself. The slab was cut from the crystal at rev-vdW-DF2's lattice (a = 2.711, c = 4.276 Å), and is 6.4 Å thick, with its lowest 50% of atoms held. In rev-vdW-DF2's tests of this slab with Cl, CO and an adatom, a finer k-mesh than the energies' moved an energy of adsorption by up to 0.01 eV (0.5%), a wider cell (where the site was the same) by 0.01 eV (0.6%), and more held layers by 0.07 eV (3.3%), where the percentages are of those energies' mean size.", "method": "Plane-wave PAW DFT in our DFT code. rev-vdW-DF2 made the structures and vibrations, from starts that learned potentials proposed, and r²SCAN+rVV10, optB88-vdW and RPBE are single points on those structures. optB88-vdW is close kin to rev-vdW-DF2, so their agreement shows little, and RPBE has no dispersion, so it binds large fragments too weakly. A star marks what is adsorbed. Each fragment is alone in its cell on a clean face, where a film that grows is crowded and rough. Energies are electronic, with no zero-point energy unless they say so. The slab is Ru64, with its lowest 32 atoms held, in a cell of 1.02 nm² by 25 Å, with a dipole correction. Its k-mesh is 2×2 shifted for structures and 3×3 shifted for energies, which are extrapolated from a Gaussian smearing of 0.2 eV. Each energy had a search for lower electronic states. rev-vdW-DF2's also tested for a magnet, and the other methods have spin only where it found one. Wavenumbers are with the slab held still, so by the reduced mass the stretch of a bond to one of its atoms is too low, by up to about half where that atom is much the lighter. Reactants and products are each at their lowest found, and apart, from runs that aren't among those timed here. Atoms count as bonded within 1.22 times the sum of their covalent radii plus 0.1 Å, and hollows of different stacking aren't told apart.", "search": "The learned potential PET-MAD began 18 scans and 40 guesses with the bonds half made, and refined the lowest, which it also tried at 24 other places. Another learned potential climbed from 32 copies of the lowest tops. DFT tried 1 of the lowest paths, and a lower one may exist. Moves between sites and conformers are taken to be faster than the step. One calculator jumped between all these structures, which is the likely cause of any warning on its trajectory's energy.", "known_errors": ["Against 15 barriers of small molecules on Ru, Rh, Ir and NiAl, derived from measurements (three are those of functionals that match molecular beams, one of them RPBE), the mean absolute error was 0.41 eV (46% of the mean size) in rev-vdW-DF2, 0.50 (55%) in r²SCAN+rVV10, 0.35 (39%) in optB88-vdW and 0.16 (18%) in RPBE. On average rev-vdW-DF2 put the 7 from the gas 0.56 eV (77%) too low, the 5 splittings on the surface 0.29 eV (31%) too low and the 3 recombinations 0.28 eV (22%) too high. In rev-vdW-DF2, 29 differences between them of over 0.2 eV (0.87 on average) were 58% off, and 86% had the right sign. So rev-vdW-DF2 missed our pass mark (0.2 eV and 25%, with differences under 50% off and 85% right in sign). RPBE met it. Trends between faces are barely tested. No measured case had a halogen, a precursor or a large ligand, or was on Mo or a silicide.", "A random 162 steps were searched again on PET-MAD alone, about three times as hard and from another seed. In rev-vdW-DF2 its top was over 0.1 eV lower (about 14% of a typical barrier) in 24, and that much higher in 11. Only 10 of the lower ones were converged saddles that lead to the products, and those were at most 0.5 eV lower.", "As a test of the program alone, VASP made r²SCAN+rVV10 single points on the same structures for 1099 steps of smaller fragments without spin. Its barriers differed from our DFT code's by a mean 0.004 eV (0.6% of their mean size), and by at most 0.03."], "outcome": "The top is a saddle that was converged on DFT's forces, with a negative curvature along its mode. DFT relaxations from its two sides gave the structures before and after it. Those could stop at 0.05 eV/Å, so either may be a shelf and no true minimum.", "top_above_the_reactants_eV": {"rev-vdW-DF2": 0.34, "r²SCAN+rVV10": 0.39, "optB88-vdW": 0.29, "RPBE": 0.18, "range": "0.21 eV, 70% of their mean size (0.10 eV without RPBE)"}, "reaction_energy_eV": {"rev-vdW-DF2": -0.23, "r²SCAN+rVV10": -0.27, "optB88-vdW": -0.18, "RPBE": -0.19, "range": "0.09 eV, 41% of their mean size (0.09 eV without RPBE)", "signs": "agree"}, "rates": {"about": "By transition-state theory, at kT/h over the highest in free energy of the top and the two sides, with no tunnelling, diffusion or count of equivalent paths. Where two fragments meet, a constant is per site, and is to be multiplied by both coverages. The adsorbate's atoms vibrate harmonically on a rigid slab, with imaginary modes and those under 50 cm⁻¹ raised to that, which understates the entropy of what is loosely bound.", "°C": [200, 300, 400], "forward": {"rev-vdW-DF2_zero_point_change_to_the_top_eV": -0.1, "rev-vdW-DF2_prefactor_over_the_top_at_300_°C_per_s": "2.1e+13", "log10_rate_constant_per_s": {"rev-vdW-DF2": [10.6, 11.2, 11.6], "r²SCAN+rVV10": [10.1, 10.7, 11.2], "optB88-vdW": [11.2, 11.6, 12.0], "RPBE": [12.4, 12.6, 12.8], "range": [2.3, 1.9, 1.6], "range_without_RPBE": [1.1, 0.9, 0.8]}}, "backward": {"rev-vdW-DF2_zero_point_change_to_the_top_eV": -0.01, "rev-vdW-DF2_prefactor_over_the_top_at_300_°C_per_s": "2.6e+13", "log10_rate_constant_per_s": {"rev-vdW-DF2": [7.3, 8.4, 9.2], "r²SCAN+rVV10": [6.4, 7.7, 8.6], "optB88-vdW": [8.4, 9.3, 10.0], "RPBE": [9.5, 10.2, 10.7], "range": [3.1, 2.5, 2.1], "range_without_RPBE": [2.0, 1.6, 1.4]}}}, "in_rev-vdW-DF2": {"apart": {"CCHCHC(CH)CHC*": "C to 3 Ru (×3); C to 1 Ru (×4)", "CCHCHC(C)CHC*": "C to 3 Ru (×3); C to 1 Ru (×4)", "H*": "H to 3 Ru"}, "along_the_path": {"before": {"eV_against_the_top_on_the_structures_mesh": -0.33, "parting_C7–H8_Å": 1.15, "bonded": "C to 3 Ru (×3); C to 1 Ru (×2)"}, "top": {"eV_against_the_top_on_the_structures_mesh": 0.0, "parting_C7–H8_Å": 1.61, "bonded": "C to 3 Ru (×3); C to 1 Ru (×2); H to 1 Ru"}, "after": {"eV_against_the_top_on_the_structures_mesh": -0.57, "parting_C7–H8_Å": 3.16, "bonded": "C to 3 Ru (×3); C to 1 Ru (×2); H to 3 Ru"}}, "at_the_top": {"bonds_to_the_slab_Å": {"C1–Ru(s)": [1.99, 2.03, 2.06], "C6–Ru(s)": [2.31], "C7–Ru(s)": [1.99, 2.02, 2.09], "H8–Ru(s)": [1.68], "C9–Ru(s)": [2.34], "C11–Ru(s)": [2.01, 2.03, 2.09]}, "own_bonds_Å": {"C1–C2": 1.45, "C2–C4": 1.36, "C4–C6": 1.47, "C6–C7": 1.45, "C6–C9": 1.48, "C9–C11": 1.42}, "bader_charge_e": -1.41, "bader_charges_e": {"C1": -0.5, "C2": -0.0, "C4": -0.01, "C6": -0.04, "C7": -0.42, "C9": -0.07, "C11": -0.49}, "work_function_eV": {"clean": 5.3, "with_it": 4.64}, "d_band_centre_of_the_bonded_atoms_when_clean_eV": -1.46, "largest_move_of_a_slab_atom_Å": 0.13, "wavenumbers_cm-1": "806i 149 227 261 314 357 384 404 418 446 478 507 518 542 596 646 719 768 776 899 918 1082 1107 1127 1157 1210 1311 1349 1501 1784 3050 3052 3070", "structure_Å": "C1 0.00 0.00 1.29; C2 0.03 0.19 2.73; H3 0.00 -0.68 3.39; C4 0.08 1.47 3.19; H5 0.00 1.70 4.26; C6 0.27 2.55 2.22; C7 1.42 2.58 1.34; H8 2.63 1.62 1.80; C9 -0.46 3.83 2.21; H10 -1.22 4.04 2.97; C11 0.06 4.81 1.32; Ru(s) -1.41 -0.71 0.07; Ru(s) 1.45 -0.74 0.08; Ru(s) -0.01 1.69 0.11; Ru(s) 2.77 1.69 0.13; Ru(s) 1.45 4.08 0.03; Ru(s) -1.37 3.98 0.06; Ru(s) 0.02 6.41 0.11"}}, "run_times": ["a search for a fragment's poses with the learned potential PET-MAD (75 atoms): 227 s on 16 vCPUs (AMD EPYC).", "a search for a step's saddles with the learned potential PET-MAD (75 atoms): 640 s on 16 vCPUs (AMD EPYC).", "rev-vdW-DF2 search for a saddle and its ends in our DFT code, with the learned potential PET-MAD choosing the steps (75 atoms): 299 s on 16 vCPUs (AMD EPYC).", "rev-vdW-DF2 relaxation of a slab in our DFT code (64 atoms): 29 s on 16 vCPUs (AMD EPYC).", "rev-vdW-DF2 single point on a slab in our DFT code, with a search for lower electronic states, 3 runs (64 to 75 atoms): 18 to 319 s each on 16 vCPUs (AMD EPYC).", "r²SCAN+rVV10 single point on a slab in our DFT code, with a search for lower electronic states, 2 runs (64 to 75 atoms): 115 to 116 s each on 16 vCPUs (AMD EPYC).", "optB88-vdW single point on a slab in our DFT code, with a search for lower electronic states, 2 runs (64 to 75 atoms): 35 to 62 s each on 16 vCPUs (AMD EPYC).", "RPBE single point on a slab in our DFT code, with a search for lower electronic states, 2 runs (64 to 75 atoms): 31 to 67 s each on 16 vCPUs (AMD EPYC).", "searches for saddles and their ends with a learned potential, and not DFT (75 atoms): 18 s on one shared H100.", "rev-vdW-DF2 force constants of an adsorbate by finite differences in our DFT code, 2 runs (75 atoms): 406 to 612 s each on 16 vCPUs (AMD EPYC)."]}